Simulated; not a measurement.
{"formula": "Gd5Si3", "space_group": "P6_3/mcm", "property": "formation and cohesive energy", "units": {"formation energy": "eV per atom", "cohesive energy": "eV per atom"}, "notes": ["The measured volume is a single paper's, mostly at room temperature, and other papers' can differ from it by 1 or 2%.", "These energies are for 0 K, without zero-point motion, and without spin–orbit coupling unless their method names it.", "The starting structure is a measured one from the Crystallography Open Database, with 16 atoms in the primitive cell.", "Each ground state has the lowest of a few collinear magnetic orders, which needn't be the real crystal's.", "A method without structure_from relaxed the crystal itself. Its time sums all of its runs on this crystal, with any search of magnetic orders. A method with structure_from starts from that ground state, whose runs its time leaves out, and so does one with relaxed_again_from, which then relaxes the crystal by its own method. Runs on elements and free atoms, which many crystals share, are mostly left out too. Machines differ, so like runs' times can differ severalfold. K-points are counted before symmetry."], "calculated": {"learned potentials": [{"method": "MACE-MPA-0 (a learned potential that was trained on PBE), at its own relaxed structure and not DFT's", "program": "UPET 0.3.1; MACE 0.3.16; ASE 3.30", "values": {"formation energy": -0.659}, "vCPU_hours": 0.23, "longest_run": "The learned potentials MACE-MPA-0, PET-OMat and PET-OMATPES, relaxation in each (36 atoms): 32 s on 4 vCPUs (Intel Xeon)", "time_is_shared_with": ["PET-OMATPES", "PET-OMat"]}, {"method": "PET-OMat (a learned potential that was trained on PBE), at its own relaxed structure and not DFT's", "program": "UPET 0.3.1; MACE 0.3.16; ASE 3.30", "values": {"formation energy": -0.669}, "vCPU_hours": 0.23, "longest_run": "The learned potentials MACE-MPA-0, PET-OMat and PET-OMATPES, relaxation in each (36 atoms): 32 s on 4 vCPUs (Intel Xeon)", "time_is_shared_with": ["PET-OMATPES", "MACE-MPA-0"]}, {"method": "PET-OMATPES (a learned potential that was trained on r²SCAN), at its own relaxed structure and not DFT's", "program": "UPET 0.3.1; MACE 0.3.16; ASE 3.30", "values": {"formation energy": -0.719}, "vCPU_hours": 0.23, "longest_run": "The learned potentials MACE-MPA-0, PET-OMat and PET-OMATPES, relaxation in each (36 atoms): 32 s on 4 vCPUs (Intel Xeon)", "time_is_shared_with": ["PET-OMat", "MACE-MPA-0"]}], "the local density approximation": [{"method": "LDA", "program": "our DFT code", "notes": ["Its PAW files were made for PBE, and in tests two programs' LDA formation energies typically differed by 0.01 eV per atom, and by 0.02 in oxides."], "values": {"formation energy": -0.683}, "volume_above_measured_percent": -6.8, "magnetic_order": "ferromagnetic", "vCPU_hours": 9.6, "longest_run": "Our DFT code, LDA relaxation (32 atoms, 144 k-points, spin-polarised, 5 steps): 11 min on 16 vCPUs (Intel Xeon)", "notes_on_the_results": {"notes": ["Its relaxed structure has space group C2/m.", "Its formation energy is from hcp Gd (space group P6_3/mmc, antiferromagnetic in LDA, unlike the real metal) and Si (space group Fd-3m)."]}}], "GGAs": [{"method": "AM05", "program": "VASP 6.6.1", "values": {"formation energy": -0.696}, "volume_above_measured_percent": -2.7, "magnetic_order": "ferromagnetic", "notes_on_the_results": {"notes": ["Its formation energy is from hcp Gd (space group P6_3/mmc, antiferromagnetic in AM05, unlike the real metal) and Si (space group Fd-3m)."]}}, {"method": "BLYP", "program": "our DFT code", "values": {"formation energy": -0.592}, "volume_above_measured_percent": 6.5, "magnetic_order": "ferromagnetic, undecided", "vCPU_hours": 1.9, "longest_run": "Our DFT code, BLYP relaxation (32 atoms, 45 k-points, spin-polarised, 6 steps): 3.2 min on 16 vCPUs (Intel Xeon)", "notes_on_the_results": {"notes": ["Its formation energy is from hcp Gd (space group P6_3/mmc, antiferromagnetic in BLYP, unlike the real metal) and Si (space group Fd-3m)."]}}, {"method": "PBE", "program": "VASP 6.6.1", "values": {"formation energy": -0.67}, "volume_above_measured_percent": 1.5, "magnetic_order": "ferromagnetic", "notes_on_the_results": {"notes": ["Its formation energy is from hcp Gd (space group P6_3/mmc, antiferromagnetic in PBE, unlike the real metal) and Si (space group Fd-3m)."]}}, {"method": "PBE", "program": "our DFT code", "values": {"formation energy": -0.671}, "volume_above_measured_percent": 1.3, "magnetic_order": "ferromagnetic", "vCPU_hours": 1.6, "longest_run": "Our DFT code, PBE single point with band energies (16 atoms, 288 k-points, bands at 78 k-points, spin-polarised): 59 s on 16 vCPUs (Intel Xeon)", "notes_on_the_results": {"notes": ["Its formation energy is from hcp Gd (space group P6_3/mmc, antiferromagnetic in PBE, unlike the real metal) and Si (space group Fd-3m)."]}}, {"method": "PBEsol", "program": "our DFT code", "values": {"formation energy": -0.7}, "volume_above_measured_percent": -2.9, "magnetic_order": "ferromagnetic", "vCPU_hours": 1.7, "longest_run": "Our DFT code, PBEsol single point (32 atoms, 108 k-points, spin-polarised, light settings): 72 s on 16 vCPUs (Intel Xeon)", "notes_on_the_results": {"notes": ["Its formation energy is from hcp Gd (space group P6_3/mmc, antiferromagnetic in PBEsol, unlike the real metal) and Si (space group Fd-3m)."]}}, {"method": "PBEsol", "program": "VASP 6.6.1", "values": {"formation energy": -0.7}, "volume_above_measured_percent": -2.8, "magnetic_order": "ferromagnetic", "notes_on_the_results": {"notes": ["Its formation energy is from hcp Gd (space group P6_3/mmc, antiferromagnetic in PBEsol, unlike the real metal) and Si (space group Fd-3m)."]}}, {"method": "revPBE", "program": "our DFT code", "values": {"formation energy": -0.665}, "volume_above_measured_percent": 3.5, "magnetic_order": "ferromagnetic", "vCPU_hours": 1.5, "longest_run": "Our DFT code, revPBE relaxation (16 atoms, 150 k-points, spin-polarised, 7 steps): 51 s on 16 vCPUs (AMD EPYC)"}, {"method": "RPBE", "program": "our DFT code", "values": {"formation energy": -0.66}, "volume_above_measured_percent": 4.3, "magnetic_order": "ferromagnetic", "vCPU_hours": 1.3, "longest_run": "Our DFT code, RPBE relaxation (16 atoms, 150 k-points, spin-polarised, 7 steps): 47 s on 16 vCPUs (AMD EPYC)"}], "GGAs with dispersion forces": [{"method": "BEEF-vdW", "program": "VASP 6.6.1", "values": {"formation energy": -0.649}, "volume_above_measured_percent": 2.4, "magnetic_order": "ferromagnetic", "notes_on_the_results": {"notes": ["Its formation energy is from hcp Gd (space group P6_3/mmc, antiferromagnetic in BEEF-vdW, unlike the real metal) and Si (space group Fd-3m)."]}}, {"method": "optB86b-vdW", "program": "VASP 6.6.1", "values": {"formation energy": -0.689}, "volume_above_measured_percent": -0.8, "magnetic_order": "ferromagnetic", "notes_on_the_results": {"notes": ["Its formation energy is from hcp Gd (space group P6_3/mmc, antiferromagnetic in optB86b-vdW, unlike the real metal) and Si (space group Fd-3m)."]}}, {"method": "optB88-vdW", "program": "VASP 6.6.1", "values": {"formation energy": -0.664}, "volume_above_measured_percent": 0.9, "magnetic_order": "ferromagnetic", "notes_on_the_results": {"notes": ["Its formation energy is from hcp Gd (space group P6_3/mmc, antiferromagnetic in optB88-vdW, unlike the real metal) and Si (space group Fd-3m)."]}}, {"method": "PBE+D3", "program": "our DFT code", "values": {"formation energy": -0.712}, "volume_above_measured_percent": -3.1, "magnetic_order": "ferromagnetic", "vCPU_hours": 3.7, "longest_run": "Our DFT code, PBE+D3 relaxation (32 atoms, 72 k-points, spin-polarised, 10 steps): 6.1 min on 16 vCPUs (AMD EPYC)", "notes_on_the_results": {"notes": ["Its formation energy is from hcp Gd (space group P6_3/mmc, antiferromagnetic in PBE+D3, unlike the real metal) and Si (space group Fd-3m)."]}}, {"method": "rev-vdW-DF2", "program": "VASP 6.6.1", "values": {"formation energy": -0.677}, "volume_above_measured_percent": -0.5, "magnetic_order": "ferromagnetic", "notes_on_the_results": {"notes": ["Its formation energy is from hcp Gd (space group P6_3/mmc, antiferromagnetic in rev-vdW-DF2, unlike the real metal) and Si (space group Fd-3m)."]}}, {"method": "revPBE+D3", "program": "our DFT code", "values": {"formation energy": -0.742}, "volume_above_measured_percent": -4.7, "magnetic_order": "ferromagnetic", "vCPU_hours": 3.2, "longest_run": "Our DFT code, revPBE+D3 relaxation (32 atoms, 75 k-points, spin-polarised, 11 steps): 5.6 min on 16 vCPUs (Intel Xeon)", "notes_on_the_results": {"notes": ["Its formation energy is from hcp Gd (space group P6_3/mmc, antiferromagnetic in revPBE+D3, unlike the real metal) and Si (space group Fd-3m)."]}}, {"method": "rVV10", "program": "VASP 6.6.1", "values": {"formation energy": -0.61}, "volume_above_measured_percent": 2.1, "magnetic_order": "ferromagnetic", "notes_on_the_results": {"notes": ["Its formation energy is from hcp Gd (space group P6_3/mmc, antiferromagnetic in rVV10, unlike the real metal) and Si (space group Fd-3m)."]}}, {"method": "vdW-DF-cx", "program": "VASP 6.6.1", "values": {"formation energy": -0.706}, "volume_above_measured_percent": -2.0, "magnetic_order": "ferromagnetic", "notes_on_the_results": {"notes": ["Its formation energy is from hcp Gd (space group P6_3/mmc, antiferromagnetic in vdW-DF-cx, unlike the real metal) and Si (space group Fd-3m)."]}}, {"method": "vdW-DF2", "program": "VASP 6.6.1", "values": {"formation energy": -0.546}, "volume_above_measured_percent": 8.4, "magnetic_order": "ferromagnetic", "notes_on_the_results": {"notes": ["Its formation energy is from hcp Gd (space group P6_3/mmc, antiferromagnetic in vdW-DF2, unlike the real metal) and Si (space group Fd-3m)."]}}, {"method": "vdW-DF3-opt2", "program": "VASP 6.6.1", "values": {"formation energy": -0.678}, "volume_above_measured_percent": -0.9, "magnetic_order": "ferromagnetic", "notes_on_the_results": {"notes": ["Its formation energy is from hcp Gd (space group P6_3/mmc, antiferromagnetic in vdW-DF3-opt2, unlike the real metal) and Si (space group Fd-3m)."]}}, {"method": "BEEF-vdW, with its ensemble's spread", "program": "VASP 6.6.1", "relaxed_again_from": "r²SCAN", "magnetic_order_of_its_ground_state": "ferromagnetic", "uncertainty_of_the_calculation": {"formation energy": 0.1}, "values": {"formation energy": -0.648}}], "meta-GGAs": [{"method": "LAK", "program": "VASP 6.6.1", "values": {"formation energy": -0.612}, "volume_above_measured_percent": 4.4, "magnetic_order": "ferromagnetic"}, {"method": "r²SCAN", "program": "our DFT code", "values": {"formation energy": -0.729, "cohesive energy": 4.99}, "volume_above_measured_percent": 1.5, "magnetic_order": "ferromagnetic", "vCPU_hours": 2.8, "longest_run": "Our DFT code, r²SCAN single point with band energies (16 atoms, 288 k-points, bands at 172 k-points, spin-polarised): 83 s on 16 vCPUs (Intel Xeon)"}, {"method": "r²SCAN", "program": "VASP 6.6.1", "values": {"formation energy": -0.73, "cohesive energy": 4.99}, "volume_above_measured_percent": 1.6, "magnetic_order": "ferromagnetic"}, {"method": "r²SCAN+D3", "program": "our DFT code", "values": {"formation energy": -0.752}, "volume_above_measured_percent": -0.5, "magnetic_order": "ferromagnetic", "vCPU_hours": 2.6, "longest_run": "Our DFT code, r²SCAN+D3 single point (32 atoms, 144 k-points, spin-polarised): 1.9 min on 16 vCPUs (Intel Xeon)"}, {"method": "r²SCAN+D4", "program": "our DFT code", "values": {"formation energy": -0.742}, "volume_above_measured_percent": 0.5, "magnetic_order": "ferromagnetic", "vCPU_hours": 3.3, "longest_run": "Our DFT code, r²SCAN+D4 single point (32 atoms, 144 k-points, spin-polarised): 1.9 min on 16 vCPUs (Intel Xeon)"}, {"method": "r²SCAN+rVV10", "program": "our DFT code", "values": {"formation energy": -0.746, "cohesive energy": 5.23}, "volume_above_measured_percent": 0.3, "magnetic_order": "ferromagnetic", "vCPU_hours": 2.9, "longest_run": "Our DFT code, r²SCAN+rVV10 relaxation (32 atoms, 75 k-points, spin-polarised, 6 steps): 1.9 min on 16 vCPUs (Intel Xeon)"}], "hybrid functionals": [{"method": "B3LYP", "program": "our DFT code", "values": {"formation energy": -0.658}, "volume_above_measured_percent": 4.9, "magnetic_order": "ferromagnetic, undecided", "vCPU_hours": 36, "longest_run": "Our DFT code, B3LYP relaxation (32 atoms, 2×2×2 k-mesh, spin-polarised, 8 steps): 34 min on 32 vCPUs (AMD EPYC)"}, {"method": "HSE06", "program": "our DFT code", "values": {"formation energy": -0.721}, "volume_above_measured_percent": 1.8, "magnetic_order": "ferromagnetic, undecided", "vCPU_hours": 24, "longest_run": "Our DFT code, HSE06 relaxation (32 atoms, 2×2×2 k-mesh, spin-polarised, 5 steps): 16 min on 32 vCPUs (AMD EPYC)"}, {"method": "HSE06+D3", "program": "our DFT code", "values": {"formation energy": -0.8}, "volume_above_measured_percent": -4.2, "magnetic_order": "ferromagnetic, undecided", "vCPU_hours": 23, "longest_run": "Our DFT code, HSE06+D3 relaxation (32 atoms, 2×2×2 k-mesh, spin-polarised, 6 steps): 19 min on 32 vCPUs (AMD EPYC)"}, {"method": "HSEsol", "program": "our DFT code", "values": {"formation energy": -0.748}, "volume_above_measured_percent": -1.0, "magnetic_order": "ferromagnetic, undecided", "vCPU_hours": 22, "longest_run": "Our DFT code, HSEsol relaxation (32 atoms, 2×2×2 k-mesh, spin-polarised, 5 steps): 16 min on 32 vCPUs (AMD EPYC)"}, {"method": "PBE0", "program": "our DFT code", "values": {"formation energy": -0.729}, "volume_above_measured_percent": 1.8, "magnetic_order": "ferromagnetic, undecided", "vCPU_hours": 30, "longest_run": "Our DFT code, PBE0 relaxation (32 atoms, 2×2×2 k-mesh, spin-polarised, 5 steps): 23 min on 32 vCPUs (AMD EPYC)"}, {"method": "r²SCAN0", "program": "our DFT code", "values": {"formation energy": -0.744}, "volume_above_measured_percent": 2.1, "magnetic_order": "ferromagnetic", "vCPU_hours": 23, "longest_run": "Our DFT code, r²SCAN0 relaxation (32 atoms, 2×2×2 k-mesh, spin-polarised, 4 steps): 17 min on 32 vCPUs (AMD EPYC)", "notes_on_the_results": {"notes": ["Its formation energy is from hcp Gd (space group P6_3/mmc, antiferromagnetic in the lowest state that our search found in r²SCAN0, unlike the real metal) and Si (space group Fd-3m)."]}}, {"method": "r²SCANh", "program": "our DFT code", "values": {"formation energy": -0.734}, "volume_above_measured_percent": 1.8, "magnetic_order": "ferromagnetic", "vCPU_hours": 21, "longest_run": "Our DFT code, r²SCANh relaxation (32 atoms, 2×2×2 k-mesh, spin-polarised, 4 steps): 16 min on 32 vCPUs (AMD EPYC)"}]}, "without_a_value": [{"methods": ["SCAN in VASP"], "why": "Our set-up doesn't run it."}, {"methods": ["r²SCAN in ABINIT"], "why": "It gave no result. It was stopped before it finished."}, {"methods": ["revTPSS in VASP"], "why": "Our set-up doesn't run it."}, {"methods": ["MS2 in VASP"], "why": "Our set-up doesn't run it."}, {"methods": ["r²SCAN-L in VASP"], "why": "Our set-up doesn't run it."}, {"methods": ["OFR2 in VASP"], "why": "Our set-up doesn't run it."}, {"methods": ["AFQMC on cohesion, on r²SCAN in our DFT code"], "why": "Our set-up doesn't run it: AFQMC isn't set up for Gd, for want of an atomic dataset with which its Hartree–Fock and RPA parts are known to be sound."}, {"methods": ["diffusion Monte Carlo on cohesion, on r²SCAN in our DFT code"], "why": "Our set-up doesn't run it: This tool has no energy for a free atom of Gd."}, {"methods": ["the RPA on formation and cohesion, on r²SCAN in our DFT code"], "why": "Our set-up doesn't run it: For the magnetic cell of this crystal, with 16 atoms in 409 Å³, one of the RPA's runs could outlast the 20 hours on 32 vCPUs that a run is given here. The time also goes by a cell's electrons and its symmetry, and is longer for a metal, a magnet or a narrow gap, which take a finer k-mesh here. That goes by its ground state in r²SCAN, and not by the real crystal."}]}